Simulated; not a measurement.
{"formula": "Sc5As4Se", "space_group": "Immm", "property": "electron–phonon coupling and superconductivity", "method": {"name": "Harmonic phonons and their coupling to the electrons by linear response in r²SCAN, without spin–orbit coupling, and then the isotropic Eliashberg equations, with an assumed μ* of 0.13, the conventional value (arXiv:cond-mat/9604124), which we take at the phonons' root mean square energy", "program": "dft", "known_error": "In our tests on 39 superconductors it gave 0.3 to 5.5 times the measured transition temperature, and typically 1.3 times, on 20 its λ was typically 1.5 times the value inferred from experiment, and a few metals that hardly superconduct, or don't, got transitions of up to 12 K."}, "notes": ["The mesh of phonons stands for a supercell 12 Å wide. The electrons' smearing of 0.4 eV, with which the phonons were calculated, can hide a weak charge-density wave. For the sums over the Fermi surface, the phonons and their coupling were interpolated onto a much denser mesh.", "A transition temperature of zero means that none was found down to 0.1 K."], "caution": "Some of these results are doubtful; see the notes after them.", "values": {"electron_phonon_coupling_lambda": 0.15, "lambda_by_the_element_that_moves": {"Sc": 0.08, "As": 0.06, "Se": 0.01}, "three_lowest_branches_share_of_lambda_percent": 6, "most_strongly_coupled_share_of_the_zone_that_gives_half_of_lambda_percent": 38, "superconducting_temperature_K": 0.0, "superconducting_temperature_at_other_mu_star_K": {"0.10": 0, "0.16": 0}, "superconducting_temperature_anisotropic_K": 0.0, "sommerfeld_coefficient_with_phonon_enhancement_mJ_per_K2_per_mol_of_formula_units": 5.6, "states_of_both_spins_at_fermi_level_per_eV_per_atom": 0.21, "plasma_energy_eV": 3.3, "root_mean_square_fermi_speed_1e6_m_per_s": 0.65, "coupling_weighted_logarithmic_mean_phonon_energy_meV": 24, "coupling_weighted_root_mean_square_phonon_energy_meV": 26, "lambda_times_mean_square_phonon_energy_meV2": 100, "phonon_energy_below_which_half_of_lambda_lies_meV": 28, "highest_phonon_energy_meV": 35}, "structure": {"cell": {"a": 3.871, "b": 5.467, "c": 19.35}, "sites": [["Sc", "2a", 0, 0, 0], ["Sc", "4i", 0, 0, 0.1993], ["Sc", "4i", 0, 0, 0.395], ["As", "4j", 0.5, 0, 0.0991], ["As", "4j", 0.5, 0, 0.2995], ["Se", "2d", 0.5, 0, 0.5]], "relaxed_in": "r²SCAN", "starting_structure": "a calculated one from the Alexandria database"}, "ground_state": {"method": "r²SCAN", "program": "dft", "energy_above_hull_meV_per_atom": 3, "magnetic_order": "none"}, "notes_on_the_results": {"notes": ["With an eighth of the points on the mesh for the Fermi surface, λ comes out within 1%. The full mesh's density of states is within 3% of the converged one. The phonons' own mesh wasn't refined. The phonons were calculated directly at none of the wavevectors that would double the primitive cell, so an instability there could be missed."]}, "run_times": {"this_property": ["r²SCAN single point, 2 runs (10 atoms): 7 s (48 k-points) and 22 s (480 k-points) on 4 vCPUs (Intel Xeon).", "r²SCAN relaxation (10 atoms, 240 k-points, 2 steps): 6 s on 16 vCPUs (AMD EPYC).", "r²SCAN DFPT electron–phonon coupling with its ground state, Boltzmann resistivity and Eliashberg equations (10 atoms, 243 k-points, 9-point q-mesh, 4,608-point fine k- and q-mesh): 25 min on 60 vCPUs (AMD EPYC).", "Together these used 25 vCPU-hours."]}}